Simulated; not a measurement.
{"material": "amorphous SiO₂/largely crystalline HfO₂ with an oxide layer of 50% Ge and 50% Ti", "family": "dipole layers between amorphous silica and largely crystalline hafnia", "design": {"dopant": "Ge", "codopant": "Ti", "share": 50}, "added_cations_1e14_per_cm2": {"Ge": 3.63, "Ti": 3.63}, "method": "Learned potentials made this structure. NEP89 quenched the two films, and PET-MAD relaxed them, and then, with every mass set to 25 u, melted the middle of the stack at 5000 K, held it at 3200 K for 4.5 ps, cooled it to 1400 K in 9 ps and then to 100 K, and relaxed it. r²SCAN at 500 eV (PAW, Γ point, dipole correction) then relaxed it for up to 12 steps, towards 0.12 eV/Å. Atoms tagged 0 stayed where the potentials put them, and those tagged 2 moved as one body. The undoped stacks' and crystalline oxides' values were calculated beforehand in the DFT code, with the same PAW files. A threshold shift is the vacuum step of a blank, which is the same stack with a layer of HfO₂, less this stack's.", "check_against_measurements": "This method missed its check: for six elements, differences between mean shifts were 0.32 V off, where 0.25 was allowed and predicting no change gives 0.44. That supports a large change's direction, and not its size. The other quantities are unchecked. No measured shift was compared for Ge. Measured with Ti alone, in other stacks: about +0.25 V for 1 nm of its oxide (Maeng et al., Applied Physics Letters 96, 082905, 2010).", "limits": "There is no silicon channel, gate metal or fixed charge, and the layer was put at the interface by hand. The potentials have no explicit long-range electrostatics. PET-MAD's energies favour large dipoles more than r²SCAN's do, so it probably exaggerates differences between layers. The slab's free faces can set its gap. The melt's height is fixed by an assumed volume for each oxide, which the added thickness mostly repeats.", "note": "This is one small glass. Its step scatters from glass to glass by 0.6 to 1.2 V, depending on the layer, so only the mean of many is a prediction. A state's shares are as the DFT code divides it among the atoms, and another division would give other shares.", "zero_of_the_shifts": "The blank only adds HfO₂ to HfO₂, which should shift nothing, yet its vacuum step lies 0.26 ± 0.05 V from that of the stack with no layer, for an unknown cause. So the zero of these shifts is unsure by about that much, and those from the blank were mostly more negative than the measured ones. This layer's mean shift is negative from the blank and positive from the stack with no layer, so the calculation doesn't show which way it moves a threshold.", "threshold_shift_of_all_cells_V": {"mean": -0.12, "standard_error": 0.07, "cells": 124, "mean_from_the_stack_with_no_layer": 0.134}, "r2SCAN": {"vacuum_step_hafnia_less_silica_eV": -0.882, "slab_gap_eV": 3.532, "highest_filled_state_shares": {"Si": 0.0, "O": 0.95, "Hf": 0.05, "Ge": 0.0, "Ti": 0.0}, "lowest_empty_state_shares": {"Si": 0.02, "O": 0.22, "Hf": 0.01, "Ge": 0.0, "Ti": 0.75}, "threshold_shift_V": 0.261, "largest_force_left_eV_per_angstrom": 0.075, "dopants": {"Ge": {"effective_coordination_number": 4.34, "oxygen_bond_angstrom": 1.787, "share_of_its_oxygens_on_Si": 0.06, "share_of_its_oxygens_on_Hf": 0.81}, "Ti": {"effective_coordination_number": 4.46, "oxygen_bond_angstrom": 1.861, "share_of_its_oxygens_on_Si": 0.47, "share_of_its_oxygens_on_Hf": 0.53}}, "Si_O_Si_bridges": 42, "oxygens_on_one_Si": 12, "O_O_bonds": 0}, "structure_from_the_learned_potentials": {"cell_angstrom": [10.5, 10.5, 29.0], "elements": "Si O O Si Si O O O O Si O O O Si O Si O Si O O O O Si O Si Si Si Si O O Si O O O Si Si Si Si O O O O Si O O O Si O O O O O O O O Si O O O O O O O O O Si O Si O Si O Si O O O Hf O O Hf O Hf Hf Hf O O Hf Hf O Hf O O O Hf O Hf O O O O O Hf Hf O O Hf O Hf O O O O O O Hf Hf O O Hf O O O O O Hf O Hf O O O Hf O Hf O O O Hf Hf O O Hf O O O O Ge O O O O O Ti O O Ge Ti O Ge Ti O O O O O O Ge O O Ti", "tags": "011110101110101011011100011100110011010010000101001111111101111000100001212211212121211222211211112122212211112111122122121122222212211212112121111111111111111111111111", "positions_angstrom": [[6.169, 8.598, 8.468], [10.262, 2.201, 12.114], [9.448, 3.054, 9.81], [10.099, 9.933, 10.755], [6.14, 2.26, 12.47], [3.147, 6.063, 6.708], [2.929, 5.58, 11.146], [7.966, 6.501, 5.965], [5.384, 8.142, 9.835], [7.898, 8.954, 12.827], [4.807, 8.503, 17.758], [3.481, 0.656, 8.128], [5.566, 0.763, 12.753], [1.668, 5.991, 7.399], [6.507, 8.928, 12.025], [1.436, 3.488, 6.099], [2.206, 9.728, 13.535], [1.132, 5.207, 14.032], [7.749, 8.847, 8.659], [10.165, 5.918, 13.838], [4.865, 1.161, 10.146], [1.931, 7.926, 11.351], [9.06, 3.06, 6.445], [9.16, 4.525, 7.089], [2.323, 1.757, 8.316], [9.011, 2.979, 11.389], [3.53, 6.008, 12.614], [1.76, 6.548, 10.508], [2.502, 4.258, 5.086], [5.231, 5.897, 5.308], [8.832, 7.851, 9.364], [7.584, 2.267, 11.721], [0.892, 1.212, 8.837], [1.892, 6.64, 8.878], [5.083, 8.479, 11.405], [1.263, 2.401, 12.738], [6.396, 6.218, 6.452], [2.295, 9.394, 11.936], [6.425, 4.864, 7.39], [9.197, 1.808, 7.478], [8.338, 7.457, 13.344], [5.918, 7.503, 7.308], [6.14, 3.351, 6.812], [2.119, 2.193, 6.763], [5.834, 2.175, 7.882], [2.97, 2.776, 9.473], [3.899, 4.96, 5.736], [1.102, 10.295, 11.26], [10.445, 3.09, 5.505], [4.702, 3.563, 6.063], [3.851, 9.558, 11.494], [2.596, 1.953, 11.885], [0.302, 6.018, 10.988], [8.751, 4.489, 11.926], [4.576, 7.215, 12.311], [3.822, 2.268, 10.808], [4.979, 3.09, 11.641], [9.275, 0.564, 9.939], [7.493, 2.953, 5.93], [3.851, 6.057, 18.275], [8.32, 7.106, 10.715], [10.178, 8.675, 9.735], [1.199, 4.483, 15.479], [9.209, 6.753, 8.296], [0.376, 6.528, 6.478], [5.028, 0.92, 8.547], [9.17, 9.529, 12.008], [9.854, 1.72, 8.961], [5.696, 10.062, 8.047], [9.309, 6.097, 6.848], [1.32, 4.409, 7.459], [2.242, 0.366, 14.724], [7.407, 10.198, 22.096], [7.413, 8.678, 18.478], [2.154, 2.463, 23.862], [5.658, 3.834, 22.386], [7.566, 5.622, 18.364], [7.673, 0.608, 18.769], [3.909, 6.418, 23.489], [1.004, 5.847, 18.369], [2.157, 3.833, 22.389], [5.591, 4.799, 18.489], [9.157, 9.084, 22.389], [3.665, 1.17, 14.789], [5.66, 5.272, 23.912], [7.301, 2.34, 19.757], [0.698, 7.493, 19.777], [7.406, 7.672, 21.905], [0.409, 6.419, 23.489], [0.404, 7.671, 21.904], [9.157, 7.714, 23.862], [2.014, 1.193, 19.962], [1.747, 0.033, 18.216], [5.659, 0.023, 23.912], [8.469, 6.377, 15.209], [8.858, 4.355, 15.873], [5.718, 6.373, 19.913], [5.729, 3.684, 20.208], [2.154, 7.713, 23.864], [8.998, 1.912, 15.568], [2.156, 9.083, 22.39], [7.409, 6.419, 23.488], [3.902, 7.671, 21.906], [5.603, 1.156, 20.059], [0.408, 1.17, 23.487], [0.407, 10.197, 22.098], [0.352, 2.482, 19.648], [5.511, 8.964, 20.276], [1.131, 1.991, 17.6], [9.449, 6.28, 19.754], [0.404, 2.421, 21.902], [6.295, 2.625, 14.082], [6.9, 3.141, 17.923], [7.168, 3.256, 15.857], [7.567, 7.227, 19.801], [9.157, 0.022, 23.912], [3.901, 2.421, 21.903], [0.074, 3.058, 16.25], [0.409, 4.948, 22.099], [2.158, 0.022, 23.913], [1.946, 3.747, 20.192], [5.655, 2.464, 23.858], [4.391, 6.779, 15.461], [4.019, 7.571, 19.725], [2.16, 5.271, 23.914], [3.908, 1.17, 23.487], [9.155, 2.464, 23.858], [3.908, 4.948, 22.099], [5.655, 7.714, 23.86], [9.158, 3.835, 22.386], [6.544, 1.011, 16.135], [7.408, 1.171, 23.485], [3.907, 10.197, 22.099], [9.066, 3.239, 20.305], [2.255, 6.306, 13.614], [5.657, 9.085, 22.388], [3.793, 2.056, 19.768], [7.403, 2.423, 21.902], [3.85, 0.474, 18.364], [5.816, 10.141, 18.702], [9.159, 5.273, 23.912], [9.209, 8.723, 20.273], [7.408, 4.95, 22.096], [2.419, 6.346, 20.298], [5.191, 5.333, 14.92], [5.363, 4.301, 16.347], [7.008, 7.565, 15.926], [7.766, 9.982, 14.087], [10.019, 3.796, 18.074], [1.852, 10.317, 16.173], [5.359, 0.643, 14.565], [5.096, 9.433, 15.072], [2.347, 8.867, 20.036], [9.468, 5.495, 18.129], [9.128, 9.737, 18.631], [10.173, 0.651, 19.183], [5.359, 8.073, 16.124], [8.202, 0.269, 15.656], [1.217, 1.615, 14.21], [3.708, 3.656, 18.515], [0.446, 8.884, 18.336], [6.92, 5.156, 14.602], [4.356, 4.878, 13.464], [9.536, 6.677, 16.849], [2.497, 5.052, 19.0], [1.35, 3.985, 12.977], [9.127, 9.785, 16.734], [9.31, 6.179, 11.98]]}, "structure_after_r2SCAN": {"cell_angstrom": [10.5, 10.5, 29.0], "elements": "Si O O Si Si O O O O Si O O O Si O Si O Si O O O O Si O Si Si Si Si O O Si O O O Si Si Si Si O O O O Si O O O Si O O O O O O O O Si O O O O O O O O O Si O Si O Si O Si O O O Hf O O Hf O Hf Hf Hf O O Hf Hf O Hf O O O Hf O Hf O O O O O Hf Hf O O Hf O Hf O O O O O O Hf Hf O O Hf O O O O O Hf O Hf O O O Hf O Hf O O O Hf Hf O O Hf O O O O Ge O O O O O Ti O O Ge Ti O Ge Ti O O O O O O Ge O O Ti", "tags": "011110101110101011011100011100110011010010000101001111111101111000100001212211212121211222211211112122212211112111122122121122222212211212112121111111111111111111111111", "positions_angstrom": [[6.169, 8.598, 8.468], [10.323, 2.228, 12.1], [9.505, 3.076, 9.79], [10.157, 9.95, 10.698], [6.217, 2.264, 12.402], [3.147, 6.063, 6.708], [3.014, 5.614, 11.079], [7.966, 6.501, 5.965], [5.39, 8.12, 9.808], [7.966, 9.024, 12.756], [5.038, 8.673, 17.495], [3.481, 0.656, 8.128], [5.632, 0.78, 12.652], [1.668, 5.991, 7.399], [6.594, 8.978, 11.921], [1.436, 3.488, 6.099], [2.225, 9.82, 13.443], [1.246, 5.3, 13.924], [7.749, 8.847, 8.659], [10.307, 6.053, 13.703], [4.875, 1.159, 10.136], [1.958, 7.943, 11.324], [9.06, 3.06, 6.445], [9.16, 4.525, 7.089], [2.323, 1.757, 8.316], [9.072, 3.006, 11.367], [3.644, 6.03, 12.534], [1.806, 6.559, 10.495], [2.502, 4.258, 5.086], [5.231, 5.897, 5.308], [8.842, 7.866, 9.346], [7.646, 2.276, 11.631], [0.892, 1.212, 8.837], [1.892, 6.64, 8.878], [5.152, 8.502, 11.372], [1.328, 2.474, 12.689], [6.396, 6.218, 6.452], [2.339, 9.421, 11.868], [6.425, 4.864, 7.39], [9.197, 1.808, 7.478], [8.428, 7.536, 13.252], [5.918, 7.503, 7.308], [6.14, 3.351, 6.812], [2.119, 2.193, 6.763], [5.834, 2.175, 7.882], [2.994, 2.788, 9.452], [3.899, 4.96, 5.736], [1.174, 10.317, 11.143], [10.445, 3.09, 5.505], [4.702, 3.563, 6.063], [3.902, 9.554, 11.453], [2.651, 1.98, 11.863], [0.351, 6.007, 10.939], [8.814, 4.499, 11.936], [4.702, 7.221, 12.264], [3.867, 2.294, 10.782], [5.05, 3.107, 11.585], [9.276, 0.568, 9.924], [7.493, 2.953, 5.93], [4.157, 6.221, 17.998], [8.339, 7.118, 10.687], [10.195, 8.69, 9.682], [1.361, 4.57, 15.351], [9.209, 6.753, 8.296], [0.376, 6.528, 6.478], [5.028, 0.92, 8.547], [9.273, 9.575, 11.984], [9.854, 1.72, 8.961], [5.696, 10.062, 8.047], [9.309, 6.097, 6.848], [1.32, 4.409, 7.459], [2.367, 0.438, 14.632], [7.741, 10.388, 21.792], [7.745, 8.837, 18.154], [2.487, 2.652, 23.557], [5.991, 4.024, 22.082], [7.856, 5.768, 18.072], [8.079, 0.778, 18.444], [4.243, 6.607, 23.185], [1.284, 5.977, 18.116], [2.491, 4.022, 22.084], [5.89, 4.95, 18.244], [9.49, 9.274, 22.085], [3.797, 1.22, 14.652], [5.994, 5.462, 23.608], [7.651, 2.486, 19.465], [0.995, 7.607, 19.507], [7.739, 7.862, 21.6], [0.743, 6.609, 23.185], [0.738, 7.861, 21.6], [9.491, 7.904, 23.558], [2.361, 1.382, 19.744], [2.064, 0.106, 18.094], [5.993, 0.212, 23.608], [8.632, 6.487, 15.071], [9.097, 4.469, 15.583], [6.015, 6.525, 19.631], [6.069, 3.824, 19.928], [2.488, 7.902, 23.56], [9.021, 1.983, 15.508], [2.49, 9.273, 22.086], [7.743, 6.609, 23.184], [4.236, 7.861, 21.601], [5.976, 1.295, 19.725], [0.741, 1.36, 23.182], [0.741, 10.387, 21.794], [0.694, 2.635, 19.366], [5.881, 9.11, 19.954], [1.433, 2.14, 17.358], [9.727, 6.438, 19.494], [0.737, 2.61, 21.598], [6.458, 2.57, 14.02], [7.181, 3.262, 17.65], [7.415, 3.434, 15.627], [7.84, 7.418, 19.506], [9.491, 0.212, 23.608], [4.234, 2.61, 21.599], [0.284, 3.065, 16.024], [0.743, 5.138, 21.795], [2.492, 0.211, 23.609], [2.224, 3.949, 19.908], [5.988, 2.654, 23.554], [4.526, 6.801, 15.286], [4.356, 7.763, 19.427], [2.494, 5.461, 23.61], [4.241, 1.36, 23.183], [9.488, 2.654, 23.554], [4.241, 5.137, 21.795], [5.989, 7.903, 23.556], [9.491, 4.024, 22.082], [6.544, 0.619, 16.189], [7.742, 1.36, 23.181], [4.24, 10.386, 21.795], [9.404, 3.392, 20.014], [2.388, 6.372, 13.524], [5.99, 9.274, 22.084], [4.15, 2.197, 19.487], [7.736, 2.613, 21.598], [4.156, 0.635, 18.116], [6.153, 10.343, 18.304], [9.492, 5.462, 23.608], [9.505, 8.884, 19.984], [7.742, 5.139, 21.792], [2.742, 6.536, 20.01], [5.337, 5.373, 14.75], [5.56, 4.364, 16.16], [7.139, 7.671, 15.731], [7.778, 10.081, 13.984], [10.277, 3.914, 17.795], [2.052, 10.353, 16.067], [5.463, 0.575, 14.463], [5.069, 9.347, 14.687], [2.65, 9.067, 19.71], [9.77, 5.62, 17.887], [9.472, 9.855, 18.345], [10.57, 0.748, 18.914], [5.479, 8.134, 15.874], [8.306, 0.285, 15.593], [1.313, 1.724, 14.192], [4.021, 3.82, 18.285], [0.731, 8.964, 18.07], [7.072, 5.24, 14.399], [4.45, 4.866, 13.346], [9.807, 6.805, 16.606], [2.808, 5.222, 18.72], [1.406, 4.064, 12.866], [9.482, 9.852, 16.419], [9.363, 6.203, 11.924]]}, "run_times": ["melt and quench of 2 cells with the learned potential PET-MAD, 64 runs (168 atoms): 2,103 to 5,665 s each on 4 vCPUs (AMD EPYC, Intel Xeon).", "r²SCAN relaxation, 126 runs (168 atoms): 106 to 608 s each on 16 vCPUs (AMD EPYC, Intel Xeon).", "HSE06 single point, 4 runs (168 atoms): 455 to 755 s each on 16 vCPUs (AMD EPYC)."]}